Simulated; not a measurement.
{"formula": "K2LiLuAs2", "space_group": "Ibam", "property": "electric field gradients and quadrupole couplings", "method": {"name": "r²SCAN+rVV10", "program": "dft", "known_error": "In our tests on 74 crystals, 83 quadrupole couplings of various elements lay typically 10% from the measured ones, and within 25% four times in five, though small ones can be far off."}, "notes": ["The gradients are for atoms at rest. Vzz is the tensor's principal value of largest size. A coupling is the size of eQVzz/h, for the isotope's tabulated quadrupole moment Q (Stone, IAEA, INDC(NDS)-0833, 2021).", "Spin–orbit coupling is left out, which can move the gradients at and beside Lu. In our tests it moved some heavy elements' by next to nothing, and Bi's in Bi₂Se₃ by over half.", "The remaining notes are on the crystal's structure and ground state.", "The gap in r²SCAN+rVV10 is typically 20 to 30% too narrow, by our tests."], "structure": {"cell": {"a": 6.686, "b": 14.92, "c": 6.78}, "sites": [["K", "8j", 0.2075, 0.1803, 0], ["Li", "4a", 0, 0, 0.25], ["Lu", "4b", 0.5, 0, 0.25], ["As", "8j", 0.2425, 0.4053, 0]], "relaxed_in": "r²SCAN+rVV10", "starting_structure": "a guess, made by putting other elements into another crystal's structure, and relaxing or resizing it with learned potentials"}, "values": {"sites": {"K": {"Vzz_1e21_V_per_m2": -0.91, "asymmetry": 0.01, "isotope": "39K", "quadrupole_coupling_size_MHz": 1.33, "highest_NQR_line_MHz": 0.664}, "Li": {"Vzz_1e21_V_per_m2": 0.082, "asymmetry": 0.38, "isotope": "7Li", "quadrupole_coupling_size_MHz": 0.08, "highest_NQR_line_MHz": 0.041}, "Lu": {"Vzz_1e21_V_per_m2": 13.7, "asymmetry": 0.75, "isotope": "175Lu", "quadrupole_coupling_size_MHz": 1158, "highest_NQR_line_MHz": 233}, "As": {"Vzz_1e21_V_per_m2": 7.82, "asymmetry": 0.27, "Vzz_axis": "at 90° to its shortest bond (to Lu)", "isotope": "75As", "quadrupole_coupling_size_MHz": 58.8, "highest_NQR_line_MHz": 29.8}}}, "ground_state": {"method": "r²SCAN+rVV10", "program": "dft", "energy_above_hull_meV_per_atom": 0, "magnetic_order": "none"}, "notes_on_the_results": {"notes": ["By Löwdin's projections, As's p orbital along the axis of Vzz holds 1.46 electrons, and the two across it 1.50 each on average. These counts move charge from anions to cations, so they compare only between sites with like neighbours, and to about 0.03 electron. In our tests an imbalance of under 0.2 electron followed the gradient poorly."]}, "run_times": {"this_property": ["r²SCAN+rVV10 single point with electric field gradients (12 atoms, 120 k-points): 53 s on 4 vCPUs (Intel Xeon).", "r²SCAN+rVV10 single point (12 atoms, 120 k-points): 61 s on 4 vCPUs (Intel Xeon).", "Together these used 7.6 vCPU-minutes."]}}